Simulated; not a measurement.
{"material": "amorphous Si₅₈H₄₂ at 1.923 g/cm³", "family": "covalent amorphous films", "design": {"base": "Si", "second": "H", "second_percent": 42, "third": null, "third_percent": 0, "fourth": null, "fourth_percent": 0, "packing": 92}, "nominal_atomic_percent": {"H": 42.0, "Si": 58.0}, "method": "One cell of this glass, which learned potentials quenched from the melt and DFT then relaxed. One cell's values scatter about the glass's. Springs hindered gas molecules from forming while it was hot, and where there is Si they also hinder any O from bonding to C or H. The density is an input. So fast a quench leaves far more dangling bonds than a real film has, and the composition may really crystallise or unmix. VASP then calculated the cells in r²SCAN+rVV10 at one k-point, without spin. A cell counts as relaxed if no force is over 0.15 eV/Å. A learned potential proposes how the ions follow a strain or a field, and directions in which it slides are pinned. That can leave one cell's modulus a fifth too high. The moduli are Voigt's averages, an upper bound. Neighbours are counted within 0.4 Å of the sum of their covalent radii but not across four-membered rings, and their means are over the atoms other than hydrogen. The mean bond length averages each kind of bond's median, and leaves out bonds to hydrogen. The formation energy is from the elements' crystals and molecules, whose runs had their own cutoff and k-meshes, with no correction. The electrons' responses are plain r²SCAN's. The spectrum is of independent electrons on a finer mesh, with the empty bands raised by HSE06's shift. The index is at 633 nm, from ε∞ in a finite field, with that spectrum's dispersion. A defect's absorption can pull a cell's index below √ε∞.", "check_against_measurements": {"summary": "Against measurements on deposited films, at their measured densities, this method's mean error, and its root-mean-square error in a change, were: Young's modulus 15% high and 31% (9 cases, and 4 with no value); index 31% high and 76% (10 cases, and 7 with no value); dielectric constant κ 4% low and 23% (13 cases, and 1 with no value). Over amorphous materials of all sorts, they were 1% high and 2% for 50 bond lengths, and 1% high and 13% for 53 coordination numbers. The index did no better than predicting no change. No formation energy or thermal conductivity was compared.", "properties": {"Young's modulus": {"bar": "missed, with an error in a change of 31%, against a bar of 22% and 143% for predicting no change", "least_change_taken_as_resolved": "37%"}, "dielectric constant κ": {"bar": "missed, with an error in a change of 23%, against a bar of 15% and 40% for predicting no change", "least_change_taken_as_resolved": "27%"}, "mean bond length": {"bar": "missed, with an error in a change of 2.7% among films, against a bar of 2% and 22% for predicting no change", "least_change_taken_as_resolved": "4%"}, "mean coordination number": {"bar": "missed, with an error in a change of 13% (15% among films), against a bar of 10% and 69% for predicting no change", "least_change_taken_as_resolved": "17%"}}, "failed": {"refractive index": "an error in a change of 76%, against a bar of 3.5% and 18% for predicting no change"}}, "atoms_in_the_cell": {"H": 60, "Si": 83}, "density_g_per_cm3": 1.923, "youngs_modulus_gpa": 60.704, "mean_coordination": 3.976, "mean_bond_length_angstrom": 2.33, "formation_energy_ev_per_atom": 0.173, "pressure_gpa": 2.573, "bulk_modulus_gpa": 40.85, "shear_modulus_gpa": 24.237, "failures": [], "structure_from_the_learned_potential": {"cubic_cell_side_angstrom": 12.735, "positions_angstrom": {"H": [[12.519, 7.403, 0.748], [2.532, 7.17, 1.607], [1.579, 4.532, 11.805], [1.196, 5.679, 2.882], [2.665, 2.921, 2.954], [5.887, 4.977, 4.973], [3.674, 4.448, 4.897], [3.393, 4.87, 1.784], [9.191, 8.116, 4.439], [2.796, 8.567, 8.629], [12.24, 5.764, 11.859], [8.388, 10.606, 4.938], [7.935, 0.044, 5.795], [5.072, 6.055, 0.746], [0.586, 1.514, 5.439], [2.423, 11.46, 7.78], [9.308, 12.073, 2.875], [7.92, 4.706, 3.418], [11.17, 1.737, 5.801], [7.422, 5.886, 1.447], [4.03, 6.474, 5.928], [6.228, 10.146, 2.78], [0.732, 3.004, 9.814], [0.194, 1.746, 1.285], [1.296, 4.855, 4.82], [4.138, 2.503, 6.45], [6.89, 8.588, 10.052], [9.954, 6.615, 11.712], [2.14, 12.324, 0.276], [11.761, 2.416, 3.211], [0.251, 3.038, 6.678], [0.561, 1.331, 8.077], [11.8, 5.716, 5.096], [8.269, 8.061, 0.506], [1.071, 6.8, 6.183], [6.767, 2.881, 5.581], [9.367, 2.616, 3.415], [12.401, 3.176, 12.189], [1.812, 3.238, 8.112], [10.614, 11.602, 5.122], [8.297, 8.231, 8.196], [2.133, 2.727, 5.42], [9.948, 7.921, 1.473], [11.2, 0.235, 2.633], [10.517, 9.443, 3.227], [8.563, 9.893, 2.28], [5.631, 0.759, 7.041], [10.07, 1.529, 1.427], [7.855, 2.058, 6.853], [6.364, 4.273, 1.669], [6.254, 2.822, 3.551], [1.13, 9.055, 6.884], [3.661, 8.432, 4.946], [6.367, 0.271, 3.934], [10.373, 4.186, 11.165], [12.197, 4.954, 1.171], [10.903, 7.119, 3.526], [12.269, 12.077, 0.662], [4.259, 1.362, 3.985], [2.211, 0.772, 2.846]], "Si": [[0.598, 5.969, 8.951], [0.271, 0.394, 11.054], [4.912, 0.059, 3.704], [4.673, 11.951, 1.534], [4.226, 1.226, 7.199], [1.485, 11.147, 10.843], [3.619, 9.884, 1.547], [2.535, 10.316, 3.532], [12.198, 12.001, 2.146], [6.754, 4.305, 5.968], [11.142, 10.153, 7.845], [12.643, 9.907, 9.651], [6.905, 1.602, 0.636], [7.452, 0.929, 9.967], [1.394, 8.124, 9.359], [11.516, 2.938, 6.6], [5.874, 4.96, 8.029], [3.632, 11.94, 10.297], [6.052, 7.378, 3.77], [3.497, 1.312, 9.349], [10.105, 7.655, 10.652], [1.906, 9.566, 12.646], [5.735, 10.42, 6.475], [0.856, 5.711, 11.272], [11.836, 9.767, 2.636], [7.337, 4.671, 11.577], [10.97, 8.074, 6.924], [7.356, 10.513, 11.816], [2.734, 12.281, 6.57], [3.547, 3.392, 1.856], [4.135, 2.99, 10.757], [9.172, 1.962, 0.324], [6.803, 12.032, 0.762], [5.702, 8.934, 2.091], [1.982, 6.928, 2.971], [2.86, 2.434, 12.601], [0.829, 8.775, 3.832], [9.982, 6.79, 2.419], [10.164, 0.08, 7.945], [5.101, 10.59, 8.83], [4.044, 11.133, 5.076], [3.97, 4.832, 9.356], [7.613, 5.503, 9.463], [2.202, 7.589, 11.463], [10.742, 4.852, 1.464], [1.408, 12.329, 3.276], [3.848, 7.034, 4.466], [8.903, 7.698, 5.833], [7.117, 11.316, 9.677], [4.219, 6.797, 10.645], [7.805, 6.082, 2.869], [8.575, 1.738, 8.102], [6.338, 2.533, 11.316], [11.193, 9.516, 11.487], [6.885, 8.452, 0.14], [10.813, 4.606, 5.188], [12.479, 8.886, 0.598], [8.033, 7.762, 9.583], [1.213, 1.667, 9.371], [2.374, 4.17, 5.551], [3.46, 0.159, 12.58], [11.061, 0.922, 9.912], [8.751, 11.269, 1.764], [7.843, 11.332, 6.117], [11.12, 6.665, 8.764], [5.821, 2.987, 2.15], [0.557, 2.068, 12.614], [10.632, 3.377, 3.252], [8.913, 10.887, 8.177], [6.626, 8.315, 5.87], [5.311, 7.049, 7.244], [0.388, 8.111, 5.997], [4.527, 8.347, 8.947], [9.581, 11.073, 12.276], [11.503, 11.876, 6.291], [9.562, 5.021, 8.39], [2.181, 4.651, 7.846], [8.862, 5.357, 6.16], [5.859, 6.409, 12.264], [9.499, 4.143, 12.374], [0.774, 0.057, 5.464], [9.331, 0.479, 11.319], [10.473, 2.913, 8.676]]}}, "structure_relaxed_by_dft": {"cubic_cell_side_angstrom": 12.735, "positions_angstrom": {"H": [[12.515, 7.429, 0.741], [2.349, 7.186, 1.353], [1.744, 4.651, 11.8], [1.128, 5.633, 2.719], [2.666, 2.842, 2.974], [5.936, 5.05, 4.996], [3.851, 4.075, 4.932], [3.391, 4.846, 1.866], [9.137, 8.035, 4.471], [2.463, 8.888, 8.309], [12.349, 5.788, 11.841], [8.347, 10.598, 4.948], [7.862, 0.044, 5.841], [5.064, 6.035, 0.876], [0.497, 1.505, 5.331], [2.382, 11.455, 7.792], [9.31, 11.99, 2.915], [8.005, 4.759, 3.468], [11.105, 1.786, 5.862], [7.444, 5.848, 1.422], [3.527, 6.146, 5.439], [6.194, 10.163, 2.785], [0.729, 3.047, 9.77], [0.166, 1.836, 1.271], [1.518, 4.803, 4.682], [4.27, 2.422, 6.423], [6.96, 8.51, 10.129], [10.05, 6.578, 11.73], [2.141, 12.337, 0.278], [11.84, 2.474, 3.244], [0.288, 3.012, 6.731], [0.618, 1.276, 8.072], [11.813, 5.783, 5.192], [8.262, 8.033, 0.478], [1.13, 6.941, 6.24], [6.724, 2.891, 5.589], [9.433, 2.657, 3.453], [12.467, 3.263, 12.114], [1.867, 3.287, 8.106], [10.573, 11.583, 5.103], [8.317, 8.179, 8.222], [2.079, 2.64, 5.523], [9.977, 7.948, 1.405], [11.194, 0.271, 2.792], [10.481, 9.491, 3.178], [8.511, 9.815, 2.26], [5.604, 0.572, 7.125], [10.062, 1.483, 1.492], [7.784, 2.203, 6.954], [6.399, 4.236, 1.696], [6.27, 2.804, 3.609], [0.972, 9.292, 6.687], [3.599, 8.334, 4.796], [6.382, 0.158, 3.966], [10.355, 4.135, 11.202], [12.21, 4.976, 1.114], [10.898, 7.175, 3.507], [12.124, 12.199, 0.693], [4.288, 1.335, 4.025], [2.266, 0.716, 2.884]], "Si": [[0.721, 6.046, 8.903], [0.249, 0.437, 11.054], [4.913, 0.015, 3.74], [4.659, 11.949, 1.555], [4.239, 1.173, 7.215], [1.43, 11.182, 10.841], [3.608, 9.877, 1.545], [2.502, 10.261, 3.53], [12.153, 12.063, 2.177], [6.749, 4.315, 6.001], [11.104, 10.158, 7.826], [12.596, 9.942, 9.629], [6.905, 1.568, 0.679], [7.47, 0.975, 9.995], [1.443, 8.261, 9.202], [11.548, 2.968, 6.647], [5.927, 4.999, 8.07], [3.593, 11.957, 10.301], [6.024, 7.345, 3.75], [3.497, 1.343, 9.363], [10.208, 7.62, 10.669], [1.899, 9.616, 12.637], [5.686, 10.374, 6.485], [0.967, 5.785, 11.235], [11.812, 9.82, 2.616], [7.338, 4.651, 11.687], [10.948, 8.069, 6.922], [7.322, 10.511, 11.799], [2.68, 12.288, 6.582], [3.56, 3.365, 1.907], [4.145, 3.016, 10.78], [9.179, 1.939, 0.387], [6.795, 11.998, 0.783], [5.69, 8.935, 2.092], [1.905, 6.898, 2.749], [2.879, 2.451, 12.624], [0.783, 8.717, 3.739], [9.979, 6.842, 2.389], [10.079, 0.087, 7.906], [5.099, 10.588, 8.872], [3.981, 11.1, 5.097], [4.015, 4.858, 9.358], [7.638, 5.435, 9.553], [2.239, 7.73, 11.317], [10.77, 4.885, 1.48], [1.406, 12.294, 3.265], [3.759, 6.961, 4.219], [8.847, 7.676, 5.886], [7.115, 11.38, 9.671], [4.278, 6.814, 10.677], [7.813, 6.099, 2.844], [8.575, 1.802, 8.13], [6.335, 2.529, 11.375], [11.189, 9.539, 11.485], [6.872, 8.437, 0.138], [10.849, 4.647, 5.246], [12.481, 8.913, 0.588], [8.126, 7.669, 9.608], [1.217, 1.693, 9.373], [2.489, 4.063, 5.519], [3.472, 0.173, 12.587], [11.033, 0.91, 9.895], [8.733, 11.208, 1.792], [7.791, 11.317, 6.133], [11.208, 6.66, 8.755], [5.836, 2.961, 2.203], [0.565, 2.129, 12.599], [10.698, 3.429, 3.289], [8.873, 10.862, 8.179], [6.54, 8.252, 5.896], [5.215, 7.088, 7.338], [0.336, 8.167, 5.936], [5.202, 8.305, 9.181], [9.549, 11.057, 12.289], [11.456, 11.88, 6.275], [9.613, 5.041, 8.472], [2.273, 4.684, 7.793], [8.866, 5.335, 6.242], [5.827, 6.363, 12.366], [9.506, 4.117, 12.434], [0.727, 0.053, 5.443], [9.339, 0.485, 11.357], [10.49, 2.939, 8.718]]}}, "run_times": ["melt and quenches on learned NEPs in LAMMPS, and an anneal on PET-MAD-S 1.6, 6 runs (142 to 143 atoms): 3,624 to 8,101 s each on 4 vCPUs (AMD EPYC, Intel Xeon).", "r²SCAN+rVV10 relaxation in VASP, 6 runs (142 to 143 atoms): 265 to 780 s each on 16 vCPUs (AMD EPYC).", "r²SCAN response to a field in VASP, 4 runs (143 atoms): 1,009 to 1,732 s each on 16 vCPUs (AMD EPYC).", "r²SCAN+rVV10 force constants in VASP, 4 runs (143 atoms): 663 to 793 s each on 16 vCPUs (AMD EPYC).", "r²SCAN+rVV10 elastic constants in VASP, 6 runs (142 to 143 atoms): 803 to 2,490 s each on 16 vCPUs (AMD EPYC).", "HSE06 levels in VASP, 4 runs (143 atoms): 71 to 107 s each on 16 vCPUs (AMD EPYC).", "r²SCAN optical spectrum in VASP, 4 runs (143 atoms): 294 to 443 s each on 16 vCPUs (AMD EPYC, Intel Xeon)."]}